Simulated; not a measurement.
{"formula": "Cu2CdSiS4", "space_group": "Pmn2_1", "property": "relaxed structure and ground state", "method": {"name": "vdW-DF2", "program": "VASP 6.6.1", "in_general": "The crystal is relaxed with density functional theory in VASP, a plane-wave PAW code, using vdW-DF2, a nonlocal van der Waals functional, with spin. DFT starts from a learned potential's guess (PET-MAD or PET-OMat) where that lies near the starting structure, and from the starting structure too where the guess goes far. A few collinear magnetic orders are tried wherever a moment survives, and the relaxation keeps the starting symmetry unless such an order lowers it. All this is at 0 K, for perfectly ordered crystals, without zero-point energy, spin–orbit coupling or a Hubbard U. VASP gives the energies, forces and stresses, and our own optimiser moves the atoms and the cell, with the stress corrected for the finite cutoff."}, "structure": {"cell": {"a": 7.872, "b": 6.7, "c": 6.473}, "sites": [["Cu", "4b", 0.2486, 0.1756, 0], ["Cd", "2a", 0, 0.3481, 0.4957], ["Si", "2a", 0, 0.6805, 0.9924], ["S", "2a", 0, 0.365, 0.9017], ["S", "2a", 0, 0.7054, 0.3303], ["S", "4b", 0.2218, 0.8379, 0.8679]], "relaxed_in": "vdW-DF2", "starting_structure": "a calculated one from the Materials Project", "before_relaxation": {"space_group": "Pmn2_1", "cell": {"a": 7.661, "b": 6.495, "c": 6.284}, "sites": [["Cu", "4b", 0.2482, 0.1756, 0], ["Cd", "2a", 0, 0.349, 0.497], ["Si", "2a", 0, 0.6812, 0.993], ["S", "2a", 0, 0.3594, 0.9047], ["S", "2a", 0, 0.7099, 0.3356], ["S", "4b", 0.2239, 0.8411, 0.8655]]}}, "values": {"volume_Å3_per_atom": 21.34, "density_g_per_cm3": 3.85, "formation_energy_eV_per_atom": -0.575, "band_gap_eV": 0.55, "least_direct_gap_eV": 0.55, "magnetic_order": "none"}, "notes_on_the_results": {"notes": ["Relaxed Cu₂CdSiS₄: space group Pmn2_1, 16 atoms in the primitive cell, 21.34 Å³ per atom, 3.85 g/cm³", "Neighbours: Cu has 4 S at 2.39 to 2.43 Å [CuS₄ tetrahedron, angles 103 to 113°]. Cd has 4 S (1 at 2.62, 1 at 2.63 and 2 at 2.65 Å) [CdS₄ tetrahedron]. Si has 4 S at 2.19 Å [SiS₄ tetrahedron]. S1 has 1 Si at 2.19 Å, 2 Cu at 2.42 Å and 1 Cd at 2.63 Å. S2 has 1 Si at 2.19 Å, 2 Cu at 2.40 Å and 1 Cd at 2.62 Å. S3 has 1 Si at 2.19 Å, 2 Cu at 2.39 and 2.43 Å and 1 Cd at 2.65 Å. The shortest Cu–Cd distance is 3.76 Å, Cu–Si 3.85 Å, Cd–Si 3.91 Å and Cu–Cu 3.91 Å.", "Formation energy: −0.575 eV per atom, from fcc Cu (space group Fm-3m), hcp Cd (space group P6_3/mmc), Si (space group Fd-3m) and orthorhombic S₈ (space group Fddd).", "Magnetism: no moments survive from a start with parallel spins.", "Band gap (vdW-DF2): 0.55 eV, direct, at Γ."]}, "run_times": {"this_calculation": ["VASP, vdW-DF2 single point, 3 runs (16 atoms): from 90 s (72 k-points) to 8.1 min (64 k-points) on 32 vCPUs (AMD EPYC), summing to 12 min.", "The learned potential PET-OMat, finite-difference Hessian to precondition DFT's relaxation (16 atoms): 13 s on 4 vCPUs (AMD EPYC).", "VASP, vdW-DF2 relaxation (16 atoms, 36 k-points, 4 steps): 3.0 min on 32 vCPUs (AMD EPYC).", "VASP, vdW-DF2 single point with band energies (16 atoms, 72 k-points, bands at 97 k-points): 2.9 min on 32 vCPUs (AMD EPYC).", "Together these used 9.5 vCPU-hours."]}}